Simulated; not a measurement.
{"formula": "Cs4RbNaAs2", "space_group": "P-6m2", "property": "refractive index and optical absorption", "method": {"name": "r²SCAN+rVV10 by independent particles, moved to HSE06's gap, without excitons, local fields, phonons or spin–orbit coupling", "program": "dft", "known_error": "In our tests on 54 crystals with direct gaps over 1.2 eV, it missed the refractive index measured below the gap by 3% on average, while Abbe numbers were about a quarter too high, and absorption near the edge was often only half the measured."}, "caution": "The crystal's structure or ground state is in some doubt; see the notes after the results.", "values": {"refractive_index_at_long_wavelengths": 2.71, "electronic_permittivity": 7.33, "refractive_index_at_589_nm": 3.13, "refractive_index_at_589_nm_by_polarisation": {"across c": 3.27, "along c": 2.85}, "birefringence_at_long_wavelengths": 0.06, "birefringence_at_589_nm": 0.417, "abbe_number": null, "onset_of_direct_absorption_at_1_per_μm_eV": 1.05, "onset_above_band_gap_eV": 0.62, "onset_of_direct_absorption_at_10_per_μm_eV": 1.35, "direct_absorption_at_589_nm_per_μm": 47, "efficiency_of_an_ideal_solar_cell_0.5_μm_thick_by_direct_absorption_percent": 7.4}, "structure": {"cell": {"a": 5.803, "c": 11.505}, "sites": [["Cs", "2g", 0, 0, 0.3356], ["Cs", "2h", "1/3", "2/3", 0.165], ["Rb", "1e", "2/3", "1/3", 0], ["Na", "1f", "2/3", "1/3", 0.5], ["As", "1a", 0, 0, 0], ["As", "1d", "1/3", "2/3", 0.5]], "relaxed_in": "r²SCAN+rVV10", "starting_structure": "a calculated one from the Open Quantum Materials Database"}, "ground_state": {"method": "r²SCAN+rVV10", "program": "dft", "energy_above_hull_meV_per_atom": 22, "magnetic_order": "none"}, "notes_on_the_results": {"notes": ["Every transition is moved up by 0.26 eV, which makes the least direct gap 0.77 eV, as in HSE06. The band gap in HSE06 is 0.42 eV, and without phonons nothing is absorbed between the two.", "The transition across r²SCAN+rVV10's least direct gap, at Γ, is forbidden or nearly so: its Kane energy 2|p|²/m is under 0.01 eV. The first transition at that point whose mean Kane energy is 1 eV or more lies 0.40 eV higher.", "Some polarisation reaches 1 per μm at 0.86 eV, and at 1.17 eV all of them do, a spread of 0.31 eV. By axis, it is first reached at 1.17 eV across c and 0.86 eV along c.", "Up to 8 eV, the mean ε₂, smoothed by 0.1 eV, has peaks of 10 at 2.1 eV, 8.4 at 3.9 eV, 2.3 at 6.1 eV and 2.1 at 7.4 eV.", "Light of 589 nm lies above the direct gap, so the index there is the real part of a complex one, which we haven't tested and which can change fast with the wavelength. The mean index doesn't rise from 656 nm to 486, where it is 3.33 and 1.96, so it has no Abbe number.", "Sunlight (AM1.5G) offers 66.8 mA/cm² above the band gap of 0.42 eV, of which a film 500 nm thick on a mirror, with no reflection at its front, absorbs 47.8 by direct transitions. With only the radiative loss of a perfect absorber with that gap, a film's efficiency would be 7.4%. With so indirect a gap a real film also absorbs with a phonon's help, as silicon does, and could be far more efficient.", "The onsets share the error of HSE06's gap. In our tests on 27 semiconductors to which it gave under 1 eV, HSE06 missed the measured gap by 0.2 eV on average.", "The remaining notes are on the crystal's structure and ground state.", "In r²SCAN+rVV10, a gap as narrow as this crystal's is often half the real one, or less."]}, "run_times": {"this_property": ["HSE06 single point with band energies, 2 runs (8 atoms, 75 k-points): 50 s (bands at 3 k-points) and 83 s (bands at 5 k-points) on 16 vCPUs (Intel Xeon).", "r²SCAN+rVV10 single point with independent-particle optics (8 atoms, 108 k-points, 98 bands, k·p interpolation between the k-points): 64 s on 4 vCPUs (Intel Xeon).", "r²SCAN+rVV10 single point with independent-particle optics (8 atoms, 108 k-points, 1 k-point for the optics, 15 empty bands): 37 s on 4 vCPUs (Intel Xeon).", "Together these used 42 vCPU-minutes."]}}